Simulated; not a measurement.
{"formula": "LaMgIn5", "space_group": "P4/mmm", "property": "relaxed structure and formation energy", "method": {"name": "r²SCAN", "program": "dft", "known_error": "On alloys and other crystals with few anions or none in our tests, it missed measured formation enthalpies by 0.05 eV per atom and volumes by 1.5% on average. Its competing phases and elements may have used any of our builds. Put on one zero, their energies agreed within 0.13 meV per atom in nine of ten, but about one magnetic run in fifty ended in another state."}, "notes": ["A learned potential took the relaxation's first steps, and DFT finished it. No distortion of lower symmetry was looked for, except any that an order of spins or orbitals brings, so the crystal may be unstable against one.", "The hull is built from a list of measured and predicted phases of these elements, in the same method. Most of those were relaxed by a learned potential and then loosely by DFT, which in a few left the potential's cell as it was.", "The states at the Fermi level are averaged over about 0.1 eV.", "A label such as In1 counts that element's sites, in the structure's order.", "The formation energy is relative to double hcp La, hcp Mg and tetragonal In.", "Our list of phases has no other structure of this formula, so none was compared."], "structure": {"cell": {"a": 4.969, "c": 7.638}, "sites": [["La", "1a", 0, 0, 0], ["Mg", "1b", 0, 0, 0.5], ["In", "1c", 0.5, 0.5, 0], ["In", "4i", 0, 0.5, 0.2938]], "relaxed_in": "r²SCAN", "before_relaxation": {"source": "a calculated one from the Alexandria database", "space_group": "P4/mmm", "cell": {"a": 5.031, "c": 7.577}, "sites": [["La", "1a", 0, 0, 0], ["Mg", "1b", 0, 0, 0.5], ["In", "1c", 0.5, 0.5, 0], ["In", "4i", 0, 0.5, 0.2937]]}}, "values": {"formation_energy_eV_per_atom": -0.354, "energy_above_hull_meV_per_atom": 33, "cohesive_energy_eV_per_atom": 2.87, "band_gap_eV": 0.0, "states_at_fermi_level_per_eV_per_atom": 0.36, "unenhanced_sommerfeld_coefficient_mJ_per_K2_per_mol_of_atoms": 0.84, "density_g_per_cm3": 6.49, "volume_Å3_per_atom": 26.94, "magnetic_order": "none", "dimensions_of_bonding": 3, "is_polar": false, "nearest_neighbours_Å": {"Mg–In": 2.94, "In–In": 3.15, "La–In": 3.35}, "neighbours": {"La": "12 In (8 at 3.35 and 4 at 3.51 Å)", "Mg": "8 In at 2.94 Å [cube]", "In1": "8 In at 3.35 Å and 4 La at 3.51 Å [cuboctahedron]", "In2": "2 Mg at 2.94 Å, 7 In (1 at 3.15, 2 at 3.35 and 4 at 3.51 Å) and 2 La at 3.35 Å"}, "shortest_distances_of_other_pairs_Å": {"La–Mg": 3.82}, "lowest_mixture_of_other_formulas": [{"formula": "LaIn3", "space_group": "P6_3/mmc", "share_of_atoms": 0.571, "formation_energy_eV_per_atom": -0.598, "structure_is_by_analogy": true}, {"formula": "Mg2In5", "space_group": "P4/mbm", "share_of_atoms": 0.286, "formation_energy_eV_per_atom": -0.096, "structure_is_by_analogy": true}, {"formula": "Mg3In4", "space_group": "Cmmm", "share_of_atoms": 0.143, "formation_energy_eV_per_atom": -0.123, "structure_is_by_analogy": true}], "energy_above_that_mixture_meV_per_atom": 33}, "notes_on_the_results": {"notes": ["The relaxed crystal is itself among the listed phases, one from Alexandria.", "No moments survive from a start with parallel spins."]}, "run_times": {"relaxation_and_ground_state": ["The learned potential PET-MAD, first guess at the structure, which DFT may not use (7 atoms): 12 s on 4 vCPUs (AMD EPYC).", "r²SCAN single point, 4 runs (7 atoms): from 7 s (245 k-points, light settings) to 12 s (490 k-points) on 4 vCPUs (AMD EPYC), summing to 42 s.", "r²SCAN relaxation (7 atoms, 192 k-points, 5 steps): 16 s on 4 vCPUs (AMD EPYC).", "r²SCAN relaxation (7 atoms, 490 k-points, 4 steps): 8 s on 16 vCPUs (AMD EPYC).", "r²SCAN single point with band energies (7 atoms, 256 k-points, bands at 144 k-points): 15 s on 4 vCPUs (AMD EPYC).", "Together these used 7.8 vCPU-minutes."]}}